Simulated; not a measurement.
{"formula": "Ca3Ag3Zn2", "space_group": "Cmcm", "property": "Bader charges", "method": {"name": "r²SCAN, with Bader's analysis of the density", "program": "our DFT code", "known_error": "In our tests on over 100 crystals, our DFT code's and VASP's mean charges of an element differed by 0.01 e in the median, and by about 0.3 e at most, in perchlorates, where our DFT code's match a calculation with all the electrons."}, "notes": ["Sites are numbered by element in the order of the structure's list, and are given only where an element's atoms differ by 0.05 e or more.", "A Bader charge is not an oxidation state: in a salt it's usually smaller, and in an alloy it also counts how the atoms share the space.", "Our own script averages the atoms' charges, and gives any maximum of the density on a bond between two like atoms of a non-metal or metalloid to those atoms.", "Electrons between the atoms, as in an electride, count as an atom's unless the density has a maximum there."], "structure": {"cell": {"a": 4.483, "b": 10.876, "c": 15.262}, "sites": [["Ca", "4c", 0, 0.1265, 0.25], ["Ca", "8f", 0, 0.4135, 0.106], ["Ag", "4c", 0, 0.8316, 0.25], ["Ag", "8f", 0, 0.1194, 0.0389], ["Zn", "8f", 0, 0.2902, 0.5989]], "relaxed_in": "r²SCAN", "starting_structure": "a calculated one from the Alexandria database"}, "values": {"mean_charges_e": {"Ca": 1.37, "Ag": -1.1, "Zn": -0.41}, "charges_of_unlike_sites_e": {"Ag1": -1.46, "Ag2": -0.92}, "mean_basin_volumes_Å3": {"Ca": 15.6, "Ag": 31.3, "Zn": 22.7}}, "ground_state": {"method": "r²SCAN", "program": "our DFT code", "energy_above_hull_meV_per_atom": 3, "magnetic_order": "none"}, "run_times": {"this_property": ["Our DFT code, r²SCAN single point with Bader charges (16 atoms, 288 k-points): 20 s on 16 vCPUs (AMD EPYC)."]}}